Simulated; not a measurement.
{"formula": "BaSr3Zr4O12", "space_group": "Pm", "property": "electronic permittivity and Born charges", "method": {"name": "HSE06 perturbation theory, with the ions held, on the structure from r²SCAN", "program": "dft", "known_error": "In our tests of HSE06 on 19 crystals without moments, the electronic permittivity was typically 2% from the measured one, and at worst 35% too low."}, "notes": ["The indices and the reflectance, at normal incidence, hold well below the gap and above the vibrations, and the polarisability is by Clausius and Mossotti's relation. A single permittivity is a mean over directions, and the single index and the reflectance follow from the mean electronic permittivity. The principal indices are listed lowest first, and the birefringence is their spread.", "Tensors have x along a and y in the plane of a and b, and a Born tensor is that of the atom at its site's listed position, with a row for each direction of the field. An element's sites are numbered in the structure's order.", "The structure's stability wasn't tested in HSE06.", "The remaining notes are on the crystal's structure and ground state.", "The gap in r²SCAN is typically 20 to 30% too narrow, by our tests."], "caution": "Some of these results are doubtful; see the notes after them.", "values": {"electronic_permittivity": 4.07, "refractive_index": 2.02, "principal_refractive_indices": [2.015, 2.016, 2.025], "birefringence": 0.01, "reflectance_below_the_gap": 0.114, "electronic_polarisability_Å3_per_formula_unit": 34.2, "electronic_permittivity_tensor": [[4.1, 0, -0.01], [0, 4.06, 0], [-0.01, 0, 4.07]], "born_charges_e": [{"site": "Ba", "mean": 2.65, "tensor": [[2.73, 0, 0.1], [0, 2.61, 0], [0.09, 0, 2.61]]}, {"site": "Sr1", "mean": 2.5, "tensor": [[2.56, 0, -0.16], [0, 2.43, 0], [-0.15, 0, 2.52]]}, {"site": "Sr2", "mean": 2.51, "tensor": [[2.58, 0, -0.1], [0, 2.48, 0], [-0.12, 0, 2.49]]}, {"site": "Sr3", "mean": 2.49, "tensor": [[2.52, 0, 0.07], [0, 2.51, 0], [0.09, 0, 2.44]]}, {"site": "Zr1", "mean": 5.78, "tensor": [[5.86, 0.35, 0.18], [-0.22, 5.78, -0.18], [-0.17, -0.02, 5.71]]}, {"site": "Zr2", "mean": 5.78, "tensor": [[5.76, -0.36, -0.23], [0.28, 5.79, -0.02], [0.12, -0.1, 5.81]]}, {"site": "O1", "mean": -2.79, "tensor": [[-2.15, 0, 0.01], [0, -4.44, 0], [0.04, 0, -1.78]]}, {"site": "O2", "mean": -2.76, "tensor": [[-1.94, 0, -0.02], [0, -4.37, 0], [-0.05, 0, -1.97]]}, {"site": "O3", "mean": -2.78, "tensor": [[-1.94, 0, 0.01], [0, -4.63, 0], [-0.04, 0, -1.78]]}, {"site": "O4", "mean": -2.77, "tensor": [[-1.96, 0, 0.03], [0, -4.56, 0], [0.07, 0, -1.78]]}, {"site": "O5", "mean": -2.8, "tensor": [[-3.24, -0.06, 1.33], [-0.05, -1.94, -0.11], [1.33, -0.08, -3.23]]}, {"site": "O6", "mean": -2.77, "tensor": [[-3.18, -0.01, -1.25], [0, -1.89, -0.02], [-1.29, -0.02, -3.23]]}, {"site": "O7", "mean": -2.76, "tensor": [[-3.19, 0.02, -1.29], [0, -1.87, -0.07], [-1.29, -0.06, -3.2]]}, {"site": "O8", "mean": -2.77, "tensor": [[-3.21, 0.05, 1.3], [0.03, -1.88, -0.02], [1.34, -0.02, -3.22]]}]}, "structure": {"cell": {"a": 5.845, "b": 8.259, "c": 5.862, "beta": 90.18}, "sites": [["Ba", "1a", 0.0002, 0, 0.0014], ["Sr", "1a", 0.4896, 0, 0.4873], ["Sr", "1b", 0.4981, 0.5, 0.5337], ["Sr", "1b", 0.9905, 0.5, 0.0411], ["Zr", "2c", 0.4952, 0.2531, 0.0117], ["Zr", "2c", 0.9963, 0.2524, 0.5154], ["O", "1a", 0.5437, 0, 0.0366], ["O", "1a", 0.9279, 0, 0.5099], ["O", "1b", 0.064, 0.5, 0.5087], ["O", "1b", 0.4231, 0.5, 0.9853], ["O", "2c", 0.2226, 0.2294, 0.2386], ["O", "2c", 0.2803, 0.2126, 0.7285], ["O", "2c", 0.7212, 0.2909, 0.2878], ["O", "2c", 0.7764, 0.2862, 0.7926]], "relaxed_in": "r²SCAN", "starting_structure": "a calculated one from the Materials Project"}, "ground_state": {"method": "r²SCAN", "program": "dft", "energy_above_hull_meV_per_atom": 9, "magnetic_order": "none"}, "notes_on_the_results": {"notes": ["Those differ slightly, which adds to the error of any difference between the runs, and can by itself fail a check.", "The field's k-mesh was a little too coarse. So HSE06's response is corrected by two thirds of the change that r²SCAN shows from that mesh to a converged one, since HSE06's electronic permittivity changed by about that share in our tests. Uncorrected, the mean electronic permittivity is 4.02."]}, "run_times": {"this_property": ["HSE06 single point (20 atoms, 8 k-points): 15 s on 16 vCPUs (AMD EPYC).", "HSE06 DFPT permittivity and Born charges with their ground state (20 atoms, 8 k-points): 5.8 min on 16 vCPUs (AMD EPYC).", "r²SCAN DFPT permittivity and Born charges with their ground state (20 atoms, 8 k-points): 36 s on 16 vCPUs (AMD EPYC).", "r²SCAN DFPT permittivity and Born charges with their ground state (20 atoms, 36 k-points, further k-points of its own for the field's response): 24 s on 16 vCPUs (AMD EPYC).", "Together these used 1.9 vCPU-hours."]}}